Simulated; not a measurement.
{"formula": "K2Mg(SeO4)2·6H2O", "space_group": "P2_1/c", "property": "spin–orbit splittings at the band edges", "method": {"name": "r²SCAN with spin–orbit coupling", "program": "dft", "known_error": "In our tests on 11 semiconductors with no atom heavier than tellurium, r²SCAN's split-off energies were typically 5% under the measured ones (in Carrier and Wei, arXiv:cond-mat/0403409), while its gaps are usually too narrow, and its spin splittings have had only one test against measurement (Sakano et al., arXiv:1205.3005)."}, "notes": ["The bands, and so the gap, were made self-consistent with spin–orbit coupling, with no atom moved.", "The crystal has an inversion, which with time reversal keeps every level twofold, so no band's spins are split.", "Coordinates of k are in the reciprocal axes of the conventional cell.", "The remaining notes are on the crystal's structure and ground state.", "The gap in r²SCAN is typically 20 to 30% too narrow, by our tests."], "structure": {"cell": {"a": 6.249, "b": 12.328, "c": 9.193, "beta": 103.82}, "sites": [["K", "4e", 0.3368, 0.1624, 0.6365], ["Mg", "2a", 0, 0, 0], ["H", "4e", 0.0028, 0.1883, 0.8597], ["H", "4e", 0.0739, 0.5991, 0.7629], ["H", "4e", 0.097, 0.1225, 0.2488], ["H", "4e", 0.3185, 0.0821, 0.2144], ["H", "4e", 0.3381, 0.5576, 0.3962], ["H", "4e", 0.3399, 0.6401, 0.5269], ["Se", "4e", 0.2788, 0.6339, 0.087], ["O", "4e", 0.035, 0.6747, 0.107], ["O", "4e", 0.0305, 0.1129, 0.8344], ["O", "4e", 0.1683, 0.1065, 0.1673], ["O", "4e", 0.254, 0.5712, 0.9265], ["O", "4e", 0.2899, 0.5675, 0.4894], ["O", "4e", 0.3927, 0.55, 0.2234], ["O", "4e", 0.4457, 0.7387, 0.0951]], "relaxed_in": "r²SCAN", "starting_structure": "a calculated one from the Materials Project"}, "values": {"r²SCAN_gap_without_the_coupling_eV": 4.95, "r²SCAN_gap_with_the_coupling_eV": 4.95, "valence_top_at": "near k = (0.33, 0.17, −0.33)", "conduction_bottom_at": "Γ", "valence_spin_splitting_meV": 0, "valence_spin_splitting_coefficient_α_eV_Å": 0, "conduction_spin_splitting_meV": 0, "conduction_spin_splitting_coefficient_α_eV_Å": 0}, "ground_state": {"method": "r²SCAN", "program": "dft", "energy_above_hull_meV_per_atom": 0, "magnetic_order": "none"}, "notes_on_the_results": {"notes": ["Without the coupling, neither edge is a threefold level that lies clear of the other bands, so no split-off energy is given."]}, "run_times": {"this_property": ["r²SCAN+SOC single point with band energies (62 atoms, 12 k-points, with a search for the band edges over many further k-points): 37 s on 16 vCPUs (AMD EPYC)."]}}